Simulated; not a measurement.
{"formula": "C6H10EuN3O11P2", "space_group": "C2/c", "property": "electric field gradients and quadrupole couplings", "method": {"name": "r²SCAN+rVV10", "program": "dft", "known_error": "In our tests on 74 crystals, none a known magnet or with a U, 83 quadrupole couplings lay typically 10% from the measured ones, but small ones can be far off, and in four salts with nearly degenerate d orbitals Fe's Mössbauer splittings were mostly 1.6 to 3 times too large."}, "notes": ["The gradients are for atoms at rest. Vzz is the tensor's principal value of largest size. A coupling is the size of eQVzz/h, for the isotope's tabulated quadrupole moment Q (Stone, IAEA, INDC(NDS)-0833, 2021). A site's number counts its element's sites in the structure's order.", "Spin–orbit coupling is left out, which can move the gradients at and beside Eu. In our tests it moved some heavy elements' by next to nothing, and Bi's in Bi₂Se₃ by over half.", "The gradients are those of the magnetic state, whose order, uneven filling of the orbitals or slight distortion can give a site a gradient or an asymmetry that the structure's symmetry forbids. Where it makes a site's atoms differ, the largest is given. An NQR line leaves out the hyperfine field of that order, which would split it.", "Our tests had no ²H, and no ¹⁴N in a molecule. Where water or a CH₃, NH₃ or NH₄ group turns, a measured coupling is an average, and can be far smaller.", "The remaining notes are on the crystal's structure and ground state.", "r²SCAN puts Eu's filled 4f levels too high, which narrows the gap of a compound of divalent Eu or closes it, and its volume can be 5% too small. It also binds trivalent Eu too weakly, by about 0.6 eV for each Eu atom beyond its usual error, in our test against measurement.", "Beside the open 4f shell of trivalent Ce, Eu or Yb, the gap in r²SCAN+rVV10 usually opens at the 4f levels, and was 4 to 8 times too narrow in our tests on five oxides.", "r²SCAN+rVV10 can choose the wrong magnetic order, or give one to a crystal that really has none."], "caution": "Some of these results are doubtful; see the notes after them.", "values": {"sites": {"Eu": {"Vzz_1e21_V_per_m2": null}, "C1": {"Vzz_1e21_V_per_m2": 3.26, "asymmetry": 0.41}, "C2": {"Vzz_1e21_V_per_m2": 3.48, "asymmetry": 0.19}, "C3": {"Vzz_1e21_V_per_m2": 3.11, "asymmetry": 0.49}, "P": {"Vzz_1e21_V_per_m2": 3.9, "asymmetry": 0.24}, "O1": {"Vzz_1e21_V_per_m2": -20.5, "asymmetry": 1.0, "isotope": "17O", "quadrupole_coupling_size_MHz": 12.7, "highest_NQR_line_MHz": 3.36}, "O2": {"Vzz_1e21_V_per_m2": 21.5, "asymmetry": 0.65, "isotope": "17O", "quadrupole_coupling_size_MHz": 13.3, "highest_NQR_line_MHz": 3.73}, "O3": {"Vzz_1e21_V_per_m2": 8.2, "asymmetry": 0.08, "isotope": "17O", "quadrupole_coupling_size_MHz": 5.07, "highest_NQR_line_MHz": 1.52}, "O4": {"Vzz_1e21_V_per_m2": -13.0, "asymmetry": 0.77, "isotope": "17O", "quadrupole_coupling_size_MHz": 8.02, "highest_NQR_line_MHz": 2.2}, "O5": {"Vzz_1e21_V_per_m2": 7.76, "asymmetry": 0.14, "isotope": "17O", "quadrupole_coupling_size_MHz": 4.8, "highest_NQR_line_MHz": 1.44}, "O6": {"Vzz_1e21_V_per_m2": 12.3, "asymmetry": 0.78, "isotope": "17O", "quadrupole_coupling_size_MHz": 7.61, "highest_NQR_line_MHz": 2.09}, "N1": {"Vzz_1e21_V_per_m2": -0.41, "asymmetry": 0.94, "Vzz_axis": "at 90° to its shortest bond (to O)", "isotope": "14N", "quadrupole_coupling_size_MHz": 0.202, "highest_NQR_line_MHz": 0.199}, "N2": {"Vzz_1e21_V_per_m2": -8.19, "asymmetry": 0.1, "isotope": "14N", "quadrupole_coupling_size_MHz": 4.05, "highest_NQR_line_MHz": 3.14}, "H1": {"Vzz_1e21_V_per_m2": 2.56, "asymmetry": 0.08, "isotope": "2H", "quadrupole_coupling_size_MHz": 0.177, "highest_NQR_line_MHz": 0.136}, "H2": {"Vzz_1e21_V_per_m2": 2.53, "asymmetry": 0.07, "isotope": "2H", "quadrupole_coupling_size_MHz": 0.175, "highest_NQR_line_MHz": 0.134}, "H3": {"Vzz_1e21_V_per_m2": 2.7, "asymmetry": 0.08, "isotope": "2H", "quadrupole_coupling_size_MHz": 0.187, "highest_NQR_line_MHz": 0.144}, "H4": {"Vzz_1e21_V_per_m2": 3.41, "asymmetry": 0.11, "isotope": "2H", "quadrupole_coupling_size_MHz": 0.236, "highest_NQR_line_MHz": 0.183}, "H5": {"Vzz_1e21_V_per_m2": 2.66, "asymmetry": 0.07, "isotope": "2H", "quadrupole_coupling_size_MHz": 0.184, "highest_NQR_line_MHz": 0.141}}}, "structure": {"cell": {"a": 13.621, "b": 10.702, "c": 9.959, "beta": 108.31}, "sites": [["Eu", "4e", 0, 0.1346, 0.25], ["C", "8f", 0.1416, 0.2377, 0.9236], ["C", "8f", 0.1796, 0.2555, 0.697], ["C", "8f", 0.1815, 0.2365, 0.0815], ["P", "8f", 0.1549, 0.0999, 0.6197], ["O", "4e", 0, 0.5371, 0.25], ["O", "8f", 0.0649, 0.3609, 0.3462], ["O", "8f", 0.0772, 0.0354, 0.6741], ["O", "8f", 0.1166, 0.2244, 0.1447], ["O", "8f", 0.1294, 0.1144, 0.4618], ["O", "8f", 0.2386, 0.4723, 0.3188], ["N", "4e", 0, 0.4223, 0.25], ["N", "8f", 0.2182, 0.2507, 0.8511], ["H", "8f", 0.0871, 0.3157, 0.8932], ["H", "8f", 0.0976, 0.1513, 0.89], ["H", "8f", 0.1084, 0.3103, 0.6644], ["H", "8f", 0.1822, 0.4353, 0.3476], ["H", "8f", 0.2364, 0.3027, 0.6583]], "relaxed_in": "r²SCAN+rVV10", "starting_structure": "a measured one from the Crystallography Open Database"}, "ground_state": {"method": "r²SCAN+rVV10", "program": "dft", "energy_above_hull_meV_per_atom": 301, "magnetic_order": "antiferromagnetic"}, "notes_on_the_results": {"notes": ["In 10²¹ V/m², Vzz comes out as +3.78 (asymmetry 0.86) at Eu. That isn't given as a value, since the f shell isn't half full, and this calculation can't be relied on for which of its orbitals are filled.", "By Löwdin's projections, N1's p orbital along the axis of Vzz holds 1.15 electrons, and the two across it 0.98 each on average; N2's p orbital along the axis of Vzz holds 1.55 electrons, and the two across it 1.18 each on average. These counts move charge from anions to cations, so they compare only between sites with like neighbours, and to about 0.03 electron. In our tests such counts followed large changes of a gradient, but not always those of about 10%.", "Where the asymmetry is near 1, Vzz's sign and axis say little.", "The remaining notes are on the crystal's structure and ground state.", "Its Eu has a moment of about 6 μB, which marks it as trivalent, or nearly so. The real trivalent ion has no moment in its ground state, since its orbital moment, which is left out here, cancels its spin. r²SCAN+rVV10 also puts its one empty majority-spin 4f level at or just above the Fermi level, which closes any real gap or makes it far too narrow.", "In its magnetic order, a distortion strains the crystal by up to 0.6% and shifts atoms by up to 0.05 Å, which is averaged out in the structure that is given."]}, "run_times": {"this_property": ["r²SCAN+rVV10 single point with electric field gradients (132 atoms, 36 k-points, spin-polarised): 11 min on 16 vCPUs (AMD EPYC).", "r²SCAN+rVV10 single point (132 atoms, 36 k-points, spin-polarised): 14 min on 16 vCPUs (AMD EPYC).", "Together these used 6.5 vCPU-hours."]}}